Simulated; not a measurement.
{"formula": "Ca3Al2TiO8", "space_group": "P2_1", "property": "surface energy and band edges", "of": {"face": "(1 0 0)", "termination": "half a plane of O, with 2 O at 1.01 Å beneath it as cut"}, "method": {"name": "r²SCAN on a slab, with HSE06 for the band edges that are marked so", "program": "dft", "known_error": "In our tests on ten faces, ionisation energies were on average 0.4 eV off in HSE06 and 0.8 in r²SCAN, and up to 1.1 and 1.7 too low (MgO), and seven faces' affinities 0.3 and 0.4 eV off on average, and up to 0.9 and 1.2; the surface energy is untested."}, "notes": ["The band edges are the crystal's own, and leave out the face's states in the gap.", "The cut leaves half of one plane on each side, and a face that ends in a whole plane can have very different values.", "The cut breaks 20.7 Ca–O (2.27 to 2.51 Å), 3.5 Al–O (1.91 Å) and 3.5 Ti–O (1.99 Å) bonds per nm², besides 3.5 Ca–O (3.01 Å) contacts, for the two new faces together.", "The slab is bare and stoichiometric. A learned potential (PET-OMat) chose its cut and starting positions, from which r²SCAN relaxed it, with its middle held. A reconstruction may have been missed.", "The remaining notes are on the crystal's structure and ground state.", "In a wide-gap oxide of Ti, V, Nb, Ta, Mo or W, the gap in r²SCAN is typically 0 to 15% below the measured edge of absorption, by our tests."], "values": {"surface_energy_J_per_m2": 1.46, "ionisation_energy_eV": 6.45, "electron_affinity_eV": 2.89, "ionisation_energy_hse06_eV": 7.16, "electron_affinity_hse06_eV": 2.36, "gap_at_face_eV": 3.07, "filled_surface_states_above_valence_top_eV": 0.49, "tensile_surface_stress_averaged_over_directions_N_per_m": 1.7, "outer_atoms_move_out_from_slab_middle_A": {"O": -0.35}}, "structure": {"cell": {"a": 5.45, "b": 5.316, "c": 10.895, "beta": 90.22}, "sites": [["Ca", "2a", 0.2199, 0, 0.1863], ["Ca", "2a", 0.2231, 0.9976, 0.8121], ["Ca", "2a", 0.2353, 0.9877, 0.5005], ["Al", "2a", 0.2563, 0.4907, 0.6747], ["Al", "2a", 0.3246, 0.5387, 0.9977], ["Ti", "2a", 0.2635, 0.4908, 0.3354], ["O", "2a", 0.0044, 0.7366, 0.6545], ["O", "2a", 0.0055, 0.2424, 0.6549], ["O", "2a", 0.1797, 0.4706, 0.136], ["O", "2a", 0.1909, 0.4778, 0.8548], ["O", "2a", 0.3163, 0.4895, 0.5028], ["O", "2a", 0.3925, 0.8693, 0.0002], ["O", "2a", 0.495, 0.7407, 0.6966], ["O", "2a", 0.4967, 0.7466, 0.3029]], "relaxed_in": "r²SCAN", "starting_structure": "a guess, made by putting other elements into another crystal's structure, and relaxing or resizing it with learned potentials", "slab": {"atoms": 84, "thickness_A": 16.3, "surface_cell": {"a": 5.32, "b": 10.89, "gamma": 90.0}}}, "ground_state": {"method": "r²SCAN", "program": "dft", "energy_above_hull_meV_per_atom": 0, "magnetic_order": "none"}, "run_times": {"this_property": ["The learned potential PET-OMat, first guess at the structure, which DFT may not use (28 atoms): 11 s on 4 vCPUs (AMD EPYC).", "The learned potential PET-OMat, screening and relaxations of candidate slabs, 3 runs (at most 128 atoms): from 2.0 min (1 face) to 8.4 min (14 faces) on 16 vCPUs, summing to 14 min.", "r²SCAN single point, 11 runs (cell with vacuum): from 15 s (84 atoms, 3 k-points) to 2.2 min (140 atoms, 8 k-points) on 16 vCPUs, summing to 8.1 min.", "r²SCAN single point, 4 runs (28 atoms): from 30 s (9 k-points, cell with vacuum) to 45 s (48 k-points) on 4 vCPUs (Intel Xeon), summing to 2.5 min.", "r²SCAN relaxation in a fixed cell, 8 runs (cell with vacuum): from 19 s (28 atoms, 12 k-points, 6 steps) to 4.7 min (140 atoms, 8 k-points, 15 steps) on 16 vCPUs (Intel Xeon), summing to 13 min.", "r²SCAN single point with band energies, 4 runs (cell with vacuum): from 84 s (56 atoms, 16 k-points, bands at 38 k-points) to 4.9 min (140 atoms, 8 k-points, bands at 18 k-points) on 16 vCPUs (Intel Xeon), summing to 12 min.", "r²SCAN single point with band energies, 2 runs (28 atoms, bands at 1 k-point): 18 s (18 k-points) and 29 s (24 k-points) on 4 vCPUs (Intel Xeon).", "HSE06 single point with band energies (28 atoms, 18 k-points, bands at 2 k-points): 35 s on 16 vCPUs (Intel Xeon).", "HSE06 single point, 3 runs (cell with vacuum): from 42 s (28 atoms, 9 k-points) to 3.1 min (84 atoms, 3 k-points) on 16 vCPUs (Intel Xeon), summing to 6.6 min.", "Together these used 15 vCPU-hours.", "These runs were for 4 cuts of its faces together."]}}